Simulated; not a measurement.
{"series": "Capture at the levels of Bi_In in bixbyite In₂O₃", "what_changes": "the charge", "about": "These values are gathered from the members' own records, and the series may have further members that aren't given here. A pair of members is compared in the methods that have both. The methods disagree on it if two put it in opposite orders, each by more than any stated margin, and it's otherwise too close to tell if one is within that margin. Signs are counted likewise. A percentage is null where the mean size is within the margin. Agreement between methods doesn't show that they're right.", "quantities": [{"quantity": "the level above the valence band, in eV", "methods_and_checks": ["DFT, in supercells of 120 to 224 sites, with the screened hybrid HSE06, r²SCAN with 1/ε∞ of exact exchange (DD-r²SCAN), the middle-range hybrid HISS and plain r²SCAN. Each has its own band edges and its own curves, along the line between the two charges' minima. A small v is a vacancy. HSE06's levels passed their lab check, missing 55 measured ones, mostly in Si, Ge and GaN, by 0.13 eV on average (10% of the gap), while HISS's and r²SCAN's failed it. HSE06's differences within a host missed by 0.14 eV, nearly their own mean size, its only three in oxides were about 0.4 eV too shallow, and no gate oxide or silicon nitride was checked."], "members": [{"member": "(+2/+1)", "note": "It lies on site 2 of In's 2 kinds (6 O at a mean 2.19 Å in the crystal). Its own record has further notes.", "HSE06": 1.7, "DD-r²SCAN": 2.16, "HISS": 2.26, "r²SCAN": 0.93}, {"member": "(+1/0)", "note": "It lies on site 2 of In's 2 kinds (6 O at a mean 2.19 Å in the crystal).", "HSE06": 1.75, "DD-r²SCAN": 2.21, "HISS": 2.15, "r²SCAN": 1.12}], "agreement": {"margin": 0.03, "all methods": {"on_each_member's_sign": {"agree": 2, "disagree": 0}, "on_each_pair's_order": {"agree": 0, "disagree": 1}}, "DD-r²SCAN against HSE06": {"on_each_member's_sign": {"agree": 2, "disagree": 0}, "on_each_pair's_order": {"agree": 1, "disagree": 0}, "mean_difference": 0.46, "mean_absolute_difference_as_percent_of_the_mean_size": 26.7, "mean_absolute_difference_in_changes_between_members_as_percent_of_their_mean_size": 0.0}, "HISS against HSE06": {"on_each_member's_sign": {"agree": 2, "disagree": 0}, "on_each_pair's_order": {"agree": 0, "disagree": 1}, "mean_difference": 0.48, "mean_absolute_difference_as_percent_of_the_mean_size": 27.8, "mean_absolute_difference_in_changes_between_members_as_percent_of_their_mean_size": 320.0}, "r²SCAN against HSE06": {"on_each_member's_sign": {"agree": 2, "disagree": 0}, "on_each_pair's_order": {"agree": 1, "disagree": 0}, "mean_difference": -0.7, "mean_absolute_difference_as_percent_of_the_mean_size": 40.6, "mean_absolute_difference_in_changes_between_members_as_percent_of_their_mean_size": 280.0}}}, {"quantity": "the mean of the two charges' relaxation energies, in eV", "methods_and_checks": ["DFT, in supercells of 120 to 224 sites, with the screened hybrid HSE06, r²SCAN with 1/ε∞ of exact exchange (DD-r²SCAN), the middle-range hybrid HISS and plain r²SCAN. Each has its own band edges and its own curves, along the line between the two charges' minima. A small v is a vacancy. These missed their lab check: 20 in HSE06, mostly in GaN, were too large by 0.17 eV on average (53% of their mean), as an offset and not a factor, though changes within a host were good to 28%."], "members": [{"member": "(+2/+1)", "note": "It lies on site 2 of In's 2 kinds (6 O at a mean 2.19 Å in the crystal). Its own record has further notes. HSE06's, DD-r²SCAN's, HISS's and r²SCAN's rest on an extended curve.", "HSE06": 0.92, "DD-r²SCAN": 1.02, "HISS": 1.15, "r²SCAN": 0.76}, {"member": "(+1/0)", "note": "It lies on site 2 of In's 2 kinds (6 O at a mean 2.19 Å in the crystal).", "HSE06": 0.75, "DD-r²SCAN": 0.81, "HISS": 0.91, "r²SCAN": 0.61}], "agreement": {"margin": 0.03, "all methods": {"on_each_member's_sign": {"agree": 2, "disagree": 0}, "on_each_pair's_order": {"agree": 1, "disagree": 0}}, "DD-r²SCAN against HSE06": {"on_each_member's_sign": {"agree": 2, "disagree": 0}, "on_each_pair's_order": {"agree": 1, "disagree": 0}, "mean_difference": 0.08, "mean_absolute_difference_as_percent_of_the_mean_size": 9.6, "mean_absolute_difference_in_changes_between_members_as_percent_of_their_mean_size": 23.5}, "HISS against HSE06": {"on_each_member's_sign": {"agree": 2, "disagree": 0}, "on_each_pair's_order": {"agree": 1, "disagree": 0}, "mean_difference": 0.195, "mean_absolute_difference_as_percent_of_the_mean_size": 23.4, "mean_absolute_difference_in_changes_between_members_as_percent_of_their_mean_size": 41.2}, "r²SCAN against HSE06": {"on_each_member's_sign": {"agree": 2, "disagree": 0}, "on_each_pair's_order": {"agree": 1, "disagree": 0}, "mean_difference": -0.15, "mean_absolute_difference_as_percent_of_the_mean_size": 18.0, "mean_absolute_difference_in_changes_between_members_as_percent_of_their_mean_size": 11.8}}}, {"quantity": "the classical barrier to capturing an electron, in eV, where the level is in the gap and the curves give one under 2.5", "methods_and_checks": ["DFT, in supercells of 120 to 224 sites, with the screened hybrid HSE06, r²SCAN with 1/ε∞ of exact exchange (DD-r²SCAN), the middle-range hybrid HISS and plain r²SCAN. Each has its own band edges and its own curves, along the line between the two charges' minima. A small v is a vacancy. These missed their lab check: half of 16 in HSE06 were 0.12 to 2.3 eV where the measured activation energy is under 0.09, so a high one doesn't show that the real capture is slow."], "members": [{"member": "(+2/+1)", "note": "It lies on site 2 of In's 2 kinds (6 O at a mean 2.19 Å in the crystal). Its own record has further notes. HSE06's, DD-r²SCAN's, HISS's and r²SCAN's rest on an extended curve.", "HSE06": 0.0, "DD-r²SCAN": 0.04, "HISS": 0.01, "r²SCAN": 0.0}, {"member": "(+1/0)", "note": "It lies on site 2 of In's 2 kinds (6 O at a mean 2.19 Å in the crystal). HSE06's and DD-r²SCAN's rest on an extended curve.", "HSE06": 0.01, "DD-r²SCAN": 0.09, "HISS": 0.07, "r²SCAN": 0.0}], "agreement": {"margin": 0.03, "all methods": {"on_each_member's_sign": {"agree": 0, "disagree": 0, "too_close_to_tell": 2}, "on_each_pair's_order": {"agree": 0, "disagree": 0, "too_close_to_tell": 1}}, "DD-r²SCAN against HSE06": {"on_each_member's_sign": {"agree": 0, "disagree": 0, "too_close_to_tell": 2}, "on_each_pair's_order": {"agree": 0, "disagree": 0, "too_close_to_tell": 1}, "mean_difference": 0.06, "mean_absolute_difference_as_percent_of_the_mean_size": null, "mean_absolute_difference_in_changes_between_members_as_percent_of_their_mean_size": null}, "HISS against HSE06": {"on_each_member's_sign": {"agree": 0, "disagree": 0, "too_close_to_tell": 2}, "on_each_pair's_order": {"agree": 0, "disagree": 0, "too_close_to_tell": 1}, "mean_difference": 0.035, "mean_absolute_difference_as_percent_of_the_mean_size": null, "mean_absolute_difference_in_changes_between_members_as_percent_of_their_mean_size": null}, "r²SCAN against HSE06": {"on_each_member's_sign": {"agree": 0, "disagree": 0, "too_close_to_tell": 2}, "on_each_pair's_order": {"agree": 0, "disagree": 0, "too_close_to_tell": 1}, "mean_difference": -0.005, "mean_absolute_difference_as_percent_of_the_mean_size": null, "mean_absolute_difference_in_changes_between_members_as_percent_of_their_mean_size": null}}}, {"quantity": "the classical barrier to capturing a hole, in eV, where the level is in the gap and the curves give one under 2.5", "methods_and_checks": ["DFT, in supercells of 120 to 224 sites, with the screened hybrid HSE06, r²SCAN with 1/ε∞ of exact exchange (DD-r²SCAN), the middle-range hybrid HISS and plain r²SCAN. Each has its own band edges and its own curves, along the line between the two charges' minima. A small v is a vacancy. These missed their lab check: half of 16 in HSE06 were 0.12 to 2.3 eV where the measured activation energy is under 0.09, so a high one doesn't show that the real capture is slow."], "members": [{"member": "(+2/+1)", "note": "It lies on site 2 of In's 2 kinds (6 O at a mean 2.19 Å in the crystal). Its own record has further notes.", "HSE06": 0.15, "DD-r²SCAN": 0.35, "HISS": 0.3, "r²SCAN": 0.01}, {"member": "(+1/0)", "note": "It lies on site 2 of In's 2 kinds (6 O at a mean 2.19 Å in the crystal).", "HSE06": 0.36, "DD-r²SCAN": 0.71, "HISS": 0.52, "r²SCAN": 0.1}], "agreement": {"margin": 0.03, "all methods": {"on_each_member's_sign": {"agree": 1, "disagree": 0, "too_close_to_tell": 1}, "on_each_pair's_order": {"agree": 1, "disagree": 0}}, "DD-r²SCAN against HSE06": {"on_each_member's_sign": {"agree": 2, "disagree": 0}, "on_each_pair's_order": {"agree": 1, "disagree": 0}, "mean_difference": 0.275, "mean_absolute_difference_as_percent_of_the_mean_size": 107.8, "mean_absolute_difference_in_changes_between_members_as_percent_of_their_mean_size": 71.4}, "HISS against HSE06": {"on_each_member's_sign": {"agree": 2, "disagree": 0}, "on_each_pair's_order": {"agree": 1, "disagree": 0}, "mean_difference": 0.155, "mean_absolute_difference_as_percent_of_the_mean_size": 60.8, "mean_absolute_difference_in_changes_between_members_as_percent_of_their_mean_size": 4.8}, "r²SCAN against HSE06": {"on_each_member's_sign": {"agree": 1, "disagree": 0, "too_close_to_tell": 1}, "on_each_pair's_order": {"agree": 1, "disagree": 0}, "mean_difference": -0.2, "mean_absolute_difference_as_percent_of_the_mean_size": 78.4, "mean_absolute_difference_in_changes_between_members_as_percent_of_their_mean_size": 57.1}}}]}